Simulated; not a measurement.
{"formula": "C24H16Br4Cu2FeN8", "space_group": "P-1", "property": "effective masses", "method": {"name": "r²SCAN+rVV10 without spin–orbit coupling or phonons, as the bare bands' conductivity masses, averaged over each edge's carriers at 300 K", "program": "The DFT code and BoltzTraP2 26.3.1"}, "notes": ["A carrier's mass is the harmonic mean over directions.", "The distance to the next band is the least at one k-point, among the states within 0.1 eV of the edge.", "A density-of-states mass gives the effective density of states at 300 K, and can lie under the conductivity mass where a band isn't parabolic.", "Values are capped at 50 mₑ. A heavier mass is only rough, and the interpolation's noise can make it far too light.", "Coordinates of k are in the reciprocal axes of the conventional cell.", "The remaining notes are on the crystal's structure and ground state.", "r²SCAN+rVV10 puts Cu's and Ag's filled d levels too high, so such a compound's gap is typically 0.6 to 1.1 eV too narrow, and can close."], "caution": "Some of these results are doubtful; see the notes after them.", "values": {"electron_mass_mₑ": 6.5, "electron_masses_by_direction_mₑ": {"at 12° from the normal to the ab plane": 3.2, "at 16° from a": 12, "at 12° from the normal to the ac plane": 15}, "electron_density_of_states_mass_mₑ": 6.1, "effective_density_of_conduction_states_at_300_K_per_cm3": 3.7e+20, "conduction_bottom_at": "zone-boundary point k = (0, 0, 0.5)", "distance_to_the_next_conduction_band_eV": 0.0, "hole_mass_mₑ": "over 50", "hole_masses_by_direction_mₑ": {"at 13° from [111]": "over 50", "at 24° from [10−1]": "over 50", "at 14° from [1−11]": "over 50"}, "hole_density_of_states_mass_mₑ": 19, "effective_density_of_valence_states_at_300_K_per_cm3": 2.2e+21, "valence_top_at": "zone-boundary point k = (0.5, 0.5, 0.5)", "distance_to_the_next_valence_band_eV": 0.23}, "structure": {"cell": {"a": 7.65, "b": 8.305, "c": 10.06, "alpha": 88.36, "beta": 90.59, "gamma": 89.23}, "sites": [["Cu", "2i", 0.506, 0.7118, 0.8185], ["Fe", "1a", 0, 0, 0], ["C", "2i", 0.0097, 0.4497, 0.7908], ["C", "2i", 0.0129, 0.674, 0.1161], ["C", "2i", 0.0558, 0.1331, 0.7315], ["C", "2i", 0.0624, 0.4133, 0.6636], ["C", "2i", 0.0834, 0.2523, 0.6348], ["C", "2i", 0.2979, 0.8102, 0.8727], ["C", "2i", 0.2814, 0.1857, 0.1477], ["C", "2i", 0.4133, 0.7259, 0.3775], ["C", "2i", 0.42, 0.5659, 0.3428], ["C", "2i", 0.458, 0.3634, 0.8585], ["C", "2i", 0.4674, 0.8462, 0.2897], ["C", "2i", 0.4683, 0.2009, 0.8319], ["N", "2i", 0.0118, 0.1699, 0.8561], ["N", "2i", 0.1835, 0.8831, 0.9193], ["N", "2i", 0.1674, 0.1152, 0.0991], ["N", "2i", 0.4854, 0.5212, 0.2261], ["H", "2i", 0.0131, 0.426, 0.183], ["H", "2i", 0.052, 0.6507, 0.0156], ["H", "2i", 0.0722, 0.0068, 0.7112], ["H", "2i", 0.0874, 0.508, 0.5904], ["H", "2i", 0.3727, 0.4711, 0.4087], ["H", "2i", 0.4012, 0.4039, 0.9504], ["H", "2i", 0.4235, 0.1125, 0.9045], ["H", "2i", 0.4607, 0.9721, 0.3146], ["Br", "2i", 0.1559, 0.1959, 0.4623], ["Br", "2i", 0.3349, 0.7746, 0.5504]], "relaxed_in": "r²SCAN+rVV10", "starting_structure": "a measured one from the Crystallography Open Database"}, "ground_state": {"method": "r²SCAN+rVV10", "program": "dft", "energy_above_hull_meV_per_atom": 339, "magnetic_order": "none"}, "notes_on_the_results": {"notes": ["Holes, whose edge lies at the zone-boundary point k = (0.5, 0.5, 0.5): 63 mₑ at 13° from [111], 130 at 24° from [10−1] and 500 at 14° from [1−11], with a harmonic mean of 120. Their density-of-states mass, with all bands and valleys, is 19.5 mₑ. At the edge's own wavevector, the next band lies 0.25 eV lower. Among the states within 0.1 eV of the edge, that vertical distance falls to about 0.23 eV.", "The gap of these bands, 1.85 eV, is well under HSE06's with spin–orbit coupling, 3.12, but HSE06 can overstate the gaps of such compounds, so either may be the nearer.", "The remaining notes are on the crystal's structure and ground state.", "Its volume ends 11% smaller and its cell's a ends 7% shorter than in the measured structure from which it began. The calculation leaves out thermal and zero-point expansion.", "An atom of Fe has a shortest bond of 1.90 Å, against 2.16 in the starting structure. So it may have ended in a lower spin state than the real crystal's, and then the structure, moments and gap aren't the real one's."], "on_the_method": {"known_error": "We have no test on bands as narrow as its electrons' and holes', whose masses depend strongly on the functional, and whose real carriers often hop as small polarons."}}, "run_times": {"this_property": ["r²SCAN+rVV10 single point with band energies, 6 runs (55 atoms, 16 k-points): from 13 s (bands at 1 k-point) to 1.7 min (bands at 320 k-points) on 16 vCPUs (AMD EPYC), summing to 5.5 min.", "BoltzTraP2, band interpolation and Boltzmann transport (55 atoms, 7 bands, 561 irreducible k-points): 4 s on 4 vCPUs (Intel Xeon).", "Together these used 89 vCPU-minutes."]}}